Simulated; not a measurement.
{"formula": "Rb2S", "space_group": "Fm-3m", "property": "relaxed structure and ground state", "method": {"name": "vdW-DF2", "program": "VASP 6.6.1", "in_general": "The crystal is relaxed with density functional theory in VASP, a plane-wave PAW code, using vdW-DF2, a nonlocal van der Waals functional, with spin. DFT starts from a learned potential's guess (PET-MAD or PET-OMat) where that lies near the starting structure, and from the starting structure too where the guess goes far. A few collinear magnetic orders are tried wherever a moment survives, and the relaxation keeps the starting symmetry unless such an order lowers it. All this is at 0 K, for perfectly ordered crystals, without zero-point energy, spin–orbit coupling or a Hubbard U. VASP gives the energies, forces and stresses, and our own optimiser moves the atoms and the cell, with the stress corrected for the finite cutoff."}, "structure": {"cell": {"a": 7.9}, "sites": [["Rb", "8c", 0.25, 0.25, 0.25], ["S", "4a", 0, 0, 0]], "relaxed_in": "vdW-DF2", "starting_structure": "a measured one from the Crystallography Open Database", "before_relaxation": {"space_group": "Fm-3m", "cell": {"a": 7.65}, "sites": [["Rb", "8c", 0.25, 0.25, 0.25], ["S", "4a", 0, 0, 0]]}}, "values": {"volume_Å3_per_atom": 41.09, "density_g_per_cm3": 2.73, "formation_energy_eV_per_atom": -1.212, "band_gap_eV": 1.52, "least_direct_gap_eV": 1.85, "magnetic_order": "none"}, "measured": ["Measured at an unlisted temperature: a = 7.650 Å (Wyckoff, Crystal Structures, volume 1, 1963; COD 9009068). The relaxed volume is 10.1% larger."], "notes_on_the_results": {"notes": ["Relaxed Rb₂S: space group Fm-3m, 3 atoms in the primitive cell, 41.09 Å³ per atom, 2.73 g/cm³", "Neighbours: Rb has 4 S at 3.42 Å [RbS₄ tetrahedron]. S has 8 Rb at 3.42 Å [SRb₈ cube]. The shortest Rb–Rb distance is 3.95 Å.", "Formation energy: −1.212 eV per atom, from bcc Rb (space group Im-3m) and orthorhombic S₈ (space group Fddd).", "Magnetism: no moments survive from a start with parallel spins.", "Band gap (vdW-DF2): 1.52 eV, indirect, from X to Γ. The least direct gap is 1.85 eV, at Γ."]}, "run_times": {"this_calculation": ["VASP, vdW-DF2 single point (3 atoms, 4×4×4 k-mesh, spin-polarised, light settings): 25 s on 16 vCPUs (AMD EPYC).", "The learned potential PET-OMat, finite-difference Hessian to precondition DFT's relaxation, 2 runs (3 atoms): 7 to 9 s each on 4 vCPUs (Intel Xeon).", "VASP, vdW-DF2 relaxation, 2 runs (3 atoms, 3 steps): 80 s (4×4×4 k-mesh) and 99 s (6×6×6 k-mesh) on 16 vCPUs (Intel Xeon).", "VASP, vdW-DF2 single point with band energies (3 atoms, 4×4×4 k-mesh, bands at 38 k-points): 34 s on 16 vCPUs (Intel Xeon).", "Together these used 65 vCPU-minutes."]}}